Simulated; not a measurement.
{"material": "amorphous Ca₆₀Al₂₀Ga₂₀", "nominal_atomic_percent": {"Al": 20.0, "Ca": 60.0, "Ga": 20.0}, "how_its_cells_were_made": "The learned potential PET-MAD-S 1.6 cooled 6 melts of about 100 atoms (starting temperature 1400 to 1600 K) at 16 to 17 K/ps, with its pressure corrected to DFT's, to 45% of their starting temperature, and then to 300 K in a few ps. VASP, in r²SCAN at one k-point, without spin, then relaxed each glass's atoms and volume at 0 K. So fast a quench leaves more disorder than a real glass has, and the composition may really crystallise or unmix.", "cell": "Number 4 of 6. One cell's values scatter about the glass's.", "atoms_in_the_cell": {"Al": 20, "Ca": 60, "Ga": 20}, "structure": {"method": "A learned potential's quench, relaxed in r²SCAN by VASP.", "cubic_cell_side_angstrom": 14.376, "positions_angstrom": {"Al": [[5.99, 8.63, 4.83], [10.25, 8.38, 7.99], [0.11, 1.74, 5.78], [10.38, 0.49, 10.35], [3.36, 5.24, 12.13], [12.1, 1.95, 4.48], [12.84, 4.79, 0.26], [9.89, 3.13, 10.72], [0.9, 5.75, 4.96], [7.1, 8.65, 2.51], [6.68, 11.08, 8.52], [7.38, 2.84, 9.65], [5.36, 14.07, 6.08], [1.95, 9.29, 0.52], [0.36, 0.94, 0.62], [8.98, 6.59, 2.05], [2.53, 0.88, 13.45], [14.31, 14.0, 12.78], [11.47, 8.52, 5.59], [2.75, 1.0, 1.79]], "Ca": [[10.9, 13.06, 2.81], [9.08, 3.43, 2.87], [1.14, 10.85, 8.56], [6.84, 4.74, 12.0], [9.4, 0.6, 5.46], [6.85, 8.12, 7.84], [5.41, 14.24, 0.15], [4.17, 10.69, 6.44], [9.23, 8.02, 10.88], [0.11, 14.08, 3.44], [13.98, 10.47, 2.43], [1.12, 3.6, 13.56], [11.91, 5.8, 3.59], [12.94, 13.3, 6.39], [1.43, 1.38, 10.39], [10.88, 13.32, 13.17], [6.0, 5.73, 3.36], [8.08, 1.02, 12.34], [12.62, 9.01, 10.21], [1.32, 3.94, 7.65], [3.32, 2.55, 4.56], [4.97, 10.46, 0.95], [2.09, 14.14, 6.82], [11.83, 1.74, 1.3], [4.18, 12.95, 9.34], [7.51, 14.13, 8.57], [12.78, 6.35, 7.47], [7.35, 3.45, 6.26], [3.11, 8.73, 3.52], [9.68, 11.53, 9.96], [12.5, 2.11, 12.21], [6.89, 11.66, 4.15], [12.4, 5.38, 11.18], [0.85, 7.11, 12.72], [6.37, 1.0, 3.21], [10.14, 9.45, 2.94], [13.81, 10.74, 13.1], [11.63, 7.8, 14.33], [8.37, 11.77, 0.59], [12.37, 2.22, 8.17], [2.03, 12.49, 0.35], [9.33, 5.27, 8.57], [2.05, 7.34, 9.28], [2.91, 10.14, 11.96], [0.34, 3.31, 2.84], [0.21, 8.78, 5.73], [5.24, 7.5, 10.9], [9.83, 4.49, 13.79], [7.79, 8.12, 13.98], [4.32, 3.54, 0.74], [4.72, 2.22, 8.0], [3.5, 12.94, 3.67], [6.38, 11.35, 11.7], [12.97, 13.05, 10.01], [9.54, 11.14, 6.53], [4.66, 2.11, 11.53], [4.23, 6.98, 0.29], [4.13, 6.14, 6.4], [0.67, 6.7, 1.83], [8.86, 6.89, 5.22]], "Ga": [[2.95, 5.38, 3.34], [12.42, 10.25, 7.53], [13.28, 13.08, 0.73], [10.66, 10.22, 12.56], [3.64, 4.58, 9.63], [11.38, 10.94, 0.63], [1.42, 12.67, 11.07], [3.76, 13.31, 12.24], [8.83, 0.62, 1.07], [9.41, 2.11, 8.2], [1.18, 11.59, 5.25], [6.16, 5.13, 8.79], [12.22, 10.92, 4.88], [4.37, 9.85, 9.28], [1.01, 4.71, 10.62], [13.27, 3.99, 5.73], [7.11, 5.24, 0.64], [10.52, 13.88, 8.01], [7.19, 2.61, 0.39], [10.48, 3.73, 5.89]]}}, "density": {"method": "The volume that VASP's r²SCAN gave after the learned potential's quench.", "known_error": "Against 31 measured amorphous metals it was 3% high on average, and its root-mean-square error in a change was 9%.", "g_per_cm3": 2.42}, "resistivity": {"method": "Calculated by the Kubo–Greenwood formula, in r²SCAN without spin, by our plane-wave PAW DFT code, at 500 eV on a shifted 3×3×3 mesh. The formula's delta function is broadened to a half-width of 0.1 eV at 1/e of its height. The conductivity is averaged over the axes. The structure is VASP's relaxed one, with no thermal motion, so the temperature enters only by the Fermi function. Spin–orbit coupling, localisation beyond the cell, and a real sample's impurities, voids and surfaces are left out.", "known_error": "It narrowly missed our bar on 93 measured amorphous metals with under 40% of Mn, Fe and Co. It was about 10% low on average, and the root-mean-square error of the logarithm was 26% (32% among films), against 53% for one constant. By a split made afterwards, the 71 that are based on transition metals give 21% against 28%, with 83% of clearly different pairs in the right order, where our bar is 85%. All ten that measure over 300 µΩ cm came out at 0.4 to 0.7 of that. Only one of the 93 held nitrogen, and none was a boride or phosphide of an early transition metal.", "cautions": ["Some of these results are doubtful; see the notes after them."], "at_300_k_microohm_cm": 319.0, "at_other_broadenings_microohm_cm": {"0.05 eV": 359.0, "0.2 eV": 277.0, "0.4 eV": 245.0}, "notes_on_the_results": {"cautions": ["In this cell, the program found no broadening at which the conductivity is level at 300 K.", "The ten checked alloys that were calculated at over 200 µΩ cm came out at 0.5 to 1.4 of their measured values, and mostly too low."]}}, "density_of_states": {"method": "Our sums over the same levels, in r²SCAN without spin, by our plane-wave PAW DFT code, each broadened by exp(−x²/s²) with s = 0.15 eV, and counting both spins.", "known_error": "It wasn't checked against measurements. A measured Sommerfeld coefficient is larger than the bare one, by the electrons' coupling to vibrations and spins.", "at_the_fermi_level_per_ev_and_atom": 0.56}, "run_times": ["r²SCAN ground state and Kubo–Greenwood sums in our DFT code (100 atoms): 456 s on 16 vCPUs (AMD EPYC)."]}